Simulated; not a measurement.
{"formula": "ZnIn2Te2Se2", "space_group": "C2", "property": "band gap", "method": {"name": "HSE06, without phonons or spin–orbit coupling, but for the values that name the coupling", "program": "dft", "known_error": "In our tests on 150 semiconductors to which it gave 1 to 4 eV, HSE06 missed the measured gap by 0.3 eV on average, and was up to about 1 eV too narrow in ionic ones."}, "notes": ["The change that spin–orbit coupling makes to the gap is from HSE06 made self-consistent with it.", "In our tests on 16 gaps under 4 eV, HSE06 with the coupling was 0.2 eV narrower than measured on average, and it can be 1 eV narrower in an ionic crystal."], "values": {"band_gap_eV": 1.49, "gap_type": "direct", "valence_top_at": "Γ", "conduction_bottom_at": "Γ", "least_direct_gap_eV": 1.49, "band_gap_with_spin_orbit_eV": 1.34, "least_direct_gap_with_spin_orbit_eV": 1.34}, "structure": {"cell": {"a": 8.342, "b": 11.852, "c": 5.961, "beta": 134.11}, "sites": [["Zn", "2a", 0, 0, 0], ["In", "2a", 0, 0.4974, 0], ["In", "2b", 0, 0.235, 0.5], ["Te", "4c", 0.2069, 0.8595, 0.4769], ["Se", "4c", 0.2457, 0.623, 0.9719]], "relaxed_in": "r²SCAN+rVV10", "starting_structure": "a calculated one from the Open Quantum Materials Database"}, "ground_state": {"method": "r²SCAN+rVV10", "program": "dft", "energy_above_hull_meV_per_atom": 17, "band_gap_eV": 1.1, "band_gap_with_spin_orbit_eV": 0.97, "magnetic_order": "none"}, "run_times": {"this_property": ["HSE06 single point with band energies (7 atoms, 75 k-points, bands at 4 k-points): 28 s on 16 vCPUs (AMD EPYC).", "HSE06 single point (7 atoms, 16 k-points): 10 s on 16 vCPUs (AMD EPYC).", "HSE06+SOC single point (7 atoms, 16 k-points): 51 s on 16 vCPUs (AMD EPYC).", "Together these used 24 vCPU-minutes."]}}